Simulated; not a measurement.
{"formula": "CaCu5Al7", "space_group": "Imm2", "property": "orbital make-up of the electronic states", "method": {"name": "r²SCAN, with Löwdin's projections of the states", "program": "our DFT code", "known_error": "In our tests on 61 crystals, our DFT code and VASP agreed within 0.05 eV on a centre and 1 point on a share nine times in ten, but another choice of orbitals often changes a share by 10 to 60% of itself, and typically moves a centre by 0.1 eV, or by 0.3 for an early metal's d and 0.7 for a metal's p."}, "notes": ["Our DFT code projects the states on free atoms' orbitals, made orthogonal by Löwdin's method, and our own script averages over energy, so counts and shares are approximate.", "A shell's centre is the mean energy of the middle 80% of its filled states, over all its element's atoms, and its marks are the means around their 10% and 90% points. Its count includes its share of the bonds, so a formally empty shell has one too.", "Energies are from the Fermi level, and states are counted down to −12 eV, or −17 for Al 3p. A shell may have gaps between its marks, so its centre is a mean and needn't be a level. Weight in a distant band can pull a mark far out, and the centre too.", "Densities of states are of both spins, and are converged to about 5%, except beside narrow peaks and in dips. Those at the Fermi level are averaged over about 0.1 eV, so beside a steep edge they take in its tail.", "The rest of the states lies in shells that aren't named, such as most elements' outer s, or in no orbital, as between the atoms. Most metals' empty p shells aren't projected on, so their neighbours' counts and shares take in part of that weight.", "The empty d shell of Ca is projected on for the shares, and not for the counts.", "The d shell of Ca is wide enough to take in part of the neighbours' states, so its weight at the Fermi level can be too high."], "structure": {"cell": {"a": 5.082, "b": 8.704, "c": 8.655}, "sites": [["Ca", "2a", 0, 0, 0], ["Cu", "2b", 0, 0.5, 0.274], ["Cu", "8e", 0.2486, 0.2523, 0.7499], ["Al", "2a", 0, 0, 0.3517], ["Al", "2a", 0, 0, 0.6561], ["Al", "2b", 0, 0.5, 0.7303], ["Al", "4d", 0, 0.2882, 0.4946], ["Al", "4d", 0, 0.3484, 0.0099]], "relaxed_in": "r²SCAN", "starting_structure": "a calculated one from the Alexandria database"}, "values": {"filled_shells": {"Cu 3d": {"electrons_per_atom": 9.7, "centre_eV": -3.91, "lower_mark_eV": -5.0, "upper_mark_eV": -2.8}, "Al 3p": {"electrons_per_atom": 2.5, "centre_eV": -3.92, "lower_mark_eV": -8.2, "upper_mark_eV": -0.9}}, "states_at_the_fermi_level_per_eV_per_atom": 0.24, "mean_states_per_eV_per_atom_in_ranges_from_the_fermi_level": {"−1.5 to 0 eV": 0.31, "−0.3 to 0 eV": 0.24, "0 to 0.3 eV": 0.24, "0 to 1.5 eV": 0.24}, "shares_at_the_fermi_level_percent": {"Al 3p": 53, "Cu 3d": 12, "Ca 3d": 11, "the rest": 25}, "states_at_the_fermi_level_per_eV_per_atom_of_its_element": {"Ca 3d": 0.33, "Cu 3d": 0.072, "Al 3p": 0.23}}, "ground_state": {"method": "r²SCAN", "program": "our DFT code", "energy_above_hull_meV_per_atom": 0, "magnetic_order": "none"}, "notes_on_the_results": {"notes": ["Within 1.5 eV of the Fermi level the density of states, per eV and atom and averaged over about 0.1 eV, is highest (0.44) at the lower end of that range. Within 1.5 eV of the Fermi level it is lowest (0.19) at +0.45 eV."]}, "run_times": {"this_property": ["Our DFT code, r²SCAN single point with density of states, 2 runs (13 atoms, 8×8×8 k-mesh, 15×15×15 k-mesh for the density of states): 84 to 95 s each on 16 vCPUs (AMD EPYC).", "Of these, the runs added for the analysis of the shells (methods run: r²SCAN) used 25 vCPU-minutes.", "Of these, the runs added for the analysis of the Fermi level (methods run: r²SCAN) used 22 vCPU-minutes.", "A calculation may also rest on runs that weren't added for it."]}}